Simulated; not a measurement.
{"series": "Wet etching by H₂SO₄, with 3 further water molecules: Si(OH)₃ bound to another Si through O", "what_changes": "the group that leaves", "about": "These values are gathered from the members' own records, and the series may have further members that aren't given here. A pair of members is compared in the methods that have both. The methods disagree on it if two put it in opposite orders, each by more than any stated margin, and it's otherwise too close to tell if one is within that margin. Signs are counted likewise. A percentage is null where the mean size is within the margin. Agreement between methods doesn't show that they're right.", "quantities": [{"quantity": "the free-energy barrier at 25 °C, in kJ/mol, as the largest rise from the separate reactants, their complex or an intermediate", "methods_and_checks": ["Each cluster is a free molecule, whose name gives the bond that breaks after a dash, or as atoms 1 and 2 of its SMILES, and one step's rate isn't a film's etch rate. The functionals' values are def2-TZVPD single points by PySCF 2.15.1, in SMD water unless another continuum is named, on B3LYP-D4's structures, which a learned potential proposed, and with B3LYP-D4's vibrations. Any CCSD(T) is Psi4 1.11's DLPNO, with MP2's correction to the basis limit and ωB97M-V's solvation. The separate reactants are the cluster alone, and the etchant with its waters, each at 1 mol/L but for water, which is pure. Every method's barrier is along the path whose top is the lowest found by ωB97M-V, though it may start from a minimum beside that path, and every method's highest free energy is on that same path, which needn't be the lowest by the other methods. These calculations missed their check against measurements. ωB97M-V's barriers are 13 kJ/mol (17%) off on average for molecules in water, and order 49 of 53 clearly different pairs rightly, but its differences are about as far off as the measured ones are large. Against films' etch rates it's 27 kJ/mol (30%) off for Si, Ge and their compounds, and 44 (54%) too low for metals' oxides. It orders only 24 of 35 clear pairs of films rightly, and wrongly makes nitride faster than silica in dilute HF, and Ge slower than Si in H₂O₂.", "The etchant's parts start together, and the cost of bringing them together from a dilute bath is left out."], "members": [{"member": "Si(OH)₃–OSiH₃", "note": "Associative. Its zero leaves out the coming together of HSO₄⁻ and H₃O⁺ from a dilute bath, whose free energy is +21 kJ/mol by ωB97M-V at 1 mol/L, from three waters round each.", "ωB97M-V": 65.8, "PBE0-D3(BJ)": 69.2, "r²SCAN-D4": 66.5, "LC-ωPBE-D3(BJ)": 69.9, "ωB97M-V in C-PCM": 65.0}, {"member": "Si(OH)₃–OSi(OH)₃", "note": "Associative. Its zero leaves out the coming together of HSO₄⁻ and H₃O⁺ from a dilute bath, whose free energy is +21 kJ/mol by ωB97M-V at 1 mol/L, from three waters round each.", "ωB97M-V": 63.5, "PBE0-D3(BJ)": 61.6, "r²SCAN-D4": 55.0, "LC-ωPBE-D3(BJ)": 62.5, "ωB97M-V in C-PCM": 66.1}], "agreement": {"margin": 4.0, "all methods": {"on_each_member's_sign": {"agree": 2, "disagree": 0}, "on_each_pair's_order": {"agree": 0, "disagree": 0, "too_close_to_tell": 1}}, "PBE0-D3(BJ) against ωB97M-V": {"on_each_member's_sign": {"agree": 2, "disagree": 0}, "on_each_pair's_order": {"agree": 0, "disagree": 0, "too_close_to_tell": 1}, "mean_difference": 0.75, "mean_absolute_difference_as_percent_of_the_mean_size": 4.1, "mean_absolute_difference_in_changes_between_members_as_percent_of_their_mean_size": null}, "r²SCAN-D4 against ωB97M-V": {"on_each_member's_sign": {"agree": 2, "disagree": 0}, "on_each_pair's_order": {"agree": 0, "disagree": 0, "too_close_to_tell": 1}, "mean_difference": -3.9, "mean_absolute_difference_as_percent_of_the_mean_size": 7.1, "mean_absolute_difference_in_changes_between_members_as_percent_of_their_mean_size": null}, "LC-ωPBE-D3(BJ) against ωB97M-V": {"on_each_member's_sign": {"agree": 2, "disagree": 0}, "on_each_pair's_order": {"agree": 0, "disagree": 0, "too_close_to_tell": 1}, "mean_difference": 1.55, "mean_absolute_difference_as_percent_of_the_mean_size": 3.9, "mean_absolute_difference_in_changes_between_members_as_percent_of_their_mean_size": null}, "ωB97M-V in C-PCM against ωB97M-V": {"on_each_member's_sign": {"agree": 2, "disagree": 0}, "on_each_pair's_order": {"agree": 0, "disagree": 0, "too_close_to_tell": 1}, "mean_difference": 0.9, "mean_absolute_difference_as_percent_of_the_mean_size": 2.6, "mean_absolute_difference_in_changes_between_members_as_percent_of_their_mean_size": null}}}, {"quantity": "the path's highest free energy above the separate reactants at 25 °C, in kJ/mol", "methods_and_checks": ["Each cluster is a free molecule, whose name gives the bond that breaks after a dash, or as atoms 1 and 2 of its SMILES, and one step's rate isn't a film's etch rate. The functionals' values are def2-TZVPD single points by PySCF 2.15.1, in SMD water unless another continuum is named, on B3LYP-D4's structures, which a learned potential proposed, and with B3LYP-D4's vibrations. Any CCSD(T) is Psi4 1.11's DLPNO, with MP2's correction to the basis limit and ωB97M-V's solvation. The separate reactants are the cluster alone, and the etchant with its waters, each at 1 mol/L but for water, which is pure. Every method's barrier is along the path whose top is the lowest found by ωB97M-V, though it may start from a minimum beside that path, and every method's highest free energy is on that same path, which needn't be the lowest by the other methods. These calculations missed their check against measurements. ωB97M-V's barriers are 13 kJ/mol (17%) off on average for molecules in water, and order 49 of 53 clearly different pairs rightly, but its differences are about as far off as the measured ones are large. Against films' etch rates it's 27 kJ/mol (30%) off for Si, Ge and their compounds, and 44 (54%) too low for metals' oxides. It orders only 24 of 35 clear pairs of films rightly, and wrongly makes nitride faster than silica in dilute HF, and Ge slower than Si in H₂O₂.", "The etchant's parts start together, and the cost of bringing them together from a dilute bath is left out."], "members": [{"member": "Si(OH)₃–OSiH₃", "ωB97M-V": 65.8, "PBE0-D3(BJ)": 69.2, "r²SCAN-D4": 66.5, "LC-ωPBE-D3(BJ)": 69.9, "ωB97M-V in C-PCM": 65.0}, {"member": "Si(OH)₃–OSi(OH)₃", "ωB97M-V": 63.5, "PBE0-D3(BJ)": 61.6, "r²SCAN-D4": 55.0, "LC-ωPBE-D3(BJ)": 62.5, "ωB97M-V in C-PCM": 66.1}], "agreement": {"margin": 4.0, "all methods": {"on_each_member's_sign": {"agree": 2, "disagree": 0}, "on_each_pair's_order": {"agree": 0, "disagree": 0, "too_close_to_tell": 1}}, "PBE0-D3(BJ) against ωB97M-V": {"on_each_member's_sign": {"agree": 2, "disagree": 0}, "on_each_pair's_order": {"agree": 0, "disagree": 0, "too_close_to_tell": 1}, "mean_difference": 0.75, "mean_absolute_difference_as_percent_of_the_mean_size": 4.1, "mean_absolute_difference_in_changes_between_members_as_percent_of_their_mean_size": null}, "r²SCAN-D4 against ωB97M-V": {"on_each_member's_sign": {"agree": 2, "disagree": 0}, "on_each_pair's_order": {"agree": 0, "disagree": 0, "too_close_to_tell": 1}, "mean_difference": -3.9, "mean_absolute_difference_as_percent_of_the_mean_size": 7.1, "mean_absolute_difference_in_changes_between_members_as_percent_of_their_mean_size": null}, "LC-ωPBE-D3(BJ) against ωB97M-V": {"on_each_member's_sign": {"agree": 2, "disagree": 0}, "on_each_pair's_order": {"agree": 0, "disagree": 0, "too_close_to_tell": 1}, "mean_difference": 1.55, "mean_absolute_difference_as_percent_of_the_mean_size": 3.9, "mean_absolute_difference_in_changes_between_members_as_percent_of_their_mean_size": null}, "ωB97M-V in C-PCM against ωB97M-V": {"on_each_member's_sign": {"agree": 2, "disagree": 0}, "on_each_pair's_order": {"agree": 0, "disagree": 0, "too_close_to_tell": 1}, "mean_difference": 0.9, "mean_absolute_difference_as_percent_of_the_mean_size": 2.6, "mean_absolute_difference_in_changes_between_members_as_percent_of_their_mean_size": null}}}, {"quantity": "the free energy of the whole reaction with the neutral reagent, between separate molecules with no explicit water at 25 °C, in kJ/mol", "methods_and_checks": ["Each cluster is a free molecule, whose name gives the bond that breaks after a dash, or as atoms 1 and 2 of its SMILES, and one step's rate isn't a film's etch rate. The functionals' values are def2-TZVPD single points by PySCF 2.15.1, in SMD water unless another continuum is named, on B3LYP-D4's structures, which a learned potential proposed, and with B3LYP-D4's vibrations. Any CCSD(T) is Psi4 1.11's DLPNO, with MP2's correction to the basis limit and ωB97M-V's solvation. The separate reactants are the cluster alone, and the etchant with its waters, each at 1 mol/L but for water, which is pure.", "Against eight measured equilibria, ωB97M-V's net reactions are 28 kJ/mol (109%) too favourable for the four in which HF replaces a borate's OH, and 6 (47%) off on average for the rest."], "members": [{"member": "Si(OH)₃–OSiH₃", "ωB97M-V": 19.1, "PBE0-D3(BJ)": 19.3, "r²SCAN-D4": 19.0, "LC-ωPBE-D3(BJ)": 19.5, "CCSD(T)": 20.1, "ωB97M-V in C-PCM": 19.7}, {"member": "Si(OH)₃–OSi(OH)₃", "ωB97M-V": 14.4, "PBE0-D3(BJ)": 14.5, "r²SCAN-D4": 14.3, "LC-ωPBE-D3(BJ)": 14.8, "CCSD(T)": 14.8, "ωB97M-V in C-PCM": 15.3}], "agreement": {"margin": 4.0, "all methods": {"on_each_member's_sign": {"agree": 2, "disagree": 0}, "on_each_pair's_order": {"agree": 1, "disagree": 0}}, "PBE0-D3(BJ) against ωB97M-V": {"on_each_member's_sign": {"agree": 2, "disagree": 0}, "on_each_pair's_order": {"agree": 1, "disagree": 0}, "mean_difference": 0.15, "mean_absolute_difference_as_percent_of_the_mean_size": 0.9, "mean_absolute_difference_in_changes_between_members_as_percent_of_their_mean_size": 2.1}, "r²SCAN-D4 against ωB97M-V": {"on_each_member's_sign": {"agree": 2, "disagree": 0}, "on_each_pair's_order": {"agree": 1, "disagree": 0}, "mean_difference": -0.1, "mean_absolute_difference_as_percent_of_the_mean_size": 0.6, "mean_absolute_difference_in_changes_between_members_as_percent_of_their_mean_size": 0.0}, "LC-ωPBE-D3(BJ) against ωB97M-V": {"on_each_member's_sign": {"agree": 2, "disagree": 0}, "on_each_pair's_order": {"agree": 1, "disagree": 0}, "mean_difference": 0.4, "mean_absolute_difference_as_percent_of_the_mean_size": 2.4, "mean_absolute_difference_in_changes_between_members_as_percent_of_their_mean_size": 0.0}, "CCSD(T) against ωB97M-V": {"on_each_member's_sign": {"agree": 2, "disagree": 0}, "on_each_pair's_order": {"agree": 1, "disagree": 0}, "mean_difference": 0.7, "mean_absolute_difference_as_percent_of_the_mean_size": 4.2, "mean_absolute_difference_in_changes_between_members_as_percent_of_their_mean_size": 12.8}, "ωB97M-V in C-PCM against ωB97M-V": {"on_each_member's_sign": {"agree": 2, "disagree": 0}, "on_each_pair's_order": {"agree": 1, "disagree": 0}, "mean_difference": 0.75, "mean_absolute_difference_as_percent_of_the_mean_size": 4.5, "mean_absolute_difference_in_changes_between_members_as_percent_of_their_mean_size": 6.4}}}]}